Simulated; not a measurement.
{"formula": "Pt3Se4", "space_group": "R-3m", "property": "optical response and colour of a metal", "method": {"name": "r²SCAN+rVV10", "program": "dft", "known_error": "In our tests on 21 metals, its reflectance near 633 nm missed the measured one by 4 percentage points in the median, but by 19 to 28 in copper, TiN and AuAl₂, and in an earlier test by 38 in VN."}, "notes": ["The spectrum is that of independent particles, without local fields or spin–orbit coupling. The free electrons' damping isn't calculated, but taken as 0.1 eV. The transitions between bands are smeared by 0.1 eV, and their lifetimes, which would smooth peaks and dips, are left out.", "A reflectance is a flat surface's at normal incidence, and the colour is that of its mirror reflection in daylight. They and ε are means over polarisations. The film is free-standing and has that mean ε, and the sunlight is AM1.5G. The sphere is far smaller than the wavelength, and a value for a range is a mean over photon energy.", "Local fields would change ε most for light polarised perpendicular to its layers.", "The lowest plasmon is taken as the first energy at which ε₁ rises through zero with an ε₂ under 2, or under 5 if that zero is sharp. The strongest peak of energy loss can lie far higher. Over 8 eV ε₁ often grazes zero, so the plasmon can be many eV wide, and another zero could have counted. Its energy hasn't been tested against measurement."], "values": {"unscreened_plasma_energy_of_free_electrons_eV": 3.91, "least_unscreened_plasma_energy_over_polarisations_eV": 2.52, "polarisation_of_plasmon_and_onset": "across c", "lowest_plasmon_eV": 20.94, "interband_onset_eV": null, "reflectance_percent": {"450 nm": 57, "550 nm": 57, "633 nm": 58, "650 nm": 59}, "permittivity_at_633_nm": {"ε1": -1.6, "ε2": 25}, "interband_ε2": {"0.5 eV": 18, "0.75 eV": 22, "1 eV": 39, "1.25 eV": 37, "1.5 eV": 32, "2 eV": 24, "3 eV": 11, "5 eV": 4.8}, "plasmonic_quality_−ε1/ε2_at_633_nm": 0.07, "colour_CIELAB": {"L*": 81, "a*": 0, "b*": 0, "C*": 0}, "sunlight_absorbed_by_an_opaque_piece_percent": 41, "daylight_through_a_10_nm_film_percent": 19, "width_of_hyperbolic_range_eV": 0.0, "absorption_of_a_small_sphere_in_water_um2_per_um3": {"400 to 700 nm": 15, "700 to 1350 nm": 3.9}, "mean_interband_ε2_from_800_to_2500_nm": 31}, "structure": {"cell": {"a": 3.741, "c": 34.63}, "sites": [["Pt", "3a", 0, 0, 0], ["Pt", "6c", 0, 0, 0.1436], ["Se", "6c", 0, 0, 0.296], ["Se", "6c", 0, 0, 0.4443]], "relaxed_in": "r²SCAN+rVV10", "starting_structure": "a calculated one from the Alexandria database"}, "ground_state": {"method": "r²SCAN+rVV10", "program": "dft", "energy_above_hull_meV_per_atom": 24, "magnetic_order": "none"}, "notes_on_the_results": {"notes": ["The DFT code found the electrons' ground state again for the spectrum, with its own PAW datasets, at the structure that an earlier build had relaxed. The spectrum's ε₁ includes, at each photon energy, the part from the empty bands above those that are summed, and from the atoms' cores where their datasets allow that.", "The free electrons' plasma energy is 3.91 eV (4.4 across c and 2.5 along c). The plasmon is given for light polarised across c, where the crystal conducts best. That polarisation's ε₁ first rises through zero at 0.66 eV, but with an ε₂ of 33 that is too damped to count as a plasmon. The lowest zero that is sharp, or has little loss, is the plasmon at 20.94 eV.", "Up to 8 eV, the mean ε₂ of the transitions between bands has local peaks of 37 at 1.1 eV and 7.2 at 5.8 eV. For light polarised across c, the ε₂ of the transitions between bands is already over 1 at 0.3 eV, the lowest energy that is looked at, so no onset is given. A clear window, in which it stays under 1 just above the plasmon, is looked for only where the plasmon lies under 5 eV.", "Between 0.5 and 5 eV, a small sphere of it in water absorbs with its most prominent peak at 4.28 eV, where its cross-section for each volume is 70 μm² per μm³ and ε is −2.9 + 6.1i for the polarisation that absorbs most. The sphere's plasmon needs ε₁ near −3.5 and a small ε₂.", "From 7.00 eV to 8 eV, the highest that is looked at, ε₁ is negative for one polarisation and positive for another, and that is the widest of several such stretches. But to count as hyperbolic it has to be larger in size than ε₂ in both, and no such range is 0.05 eV wide. Within that stretch it comes nearest at 7.48 eV, where ε is −1.6 + 5.2i across c and 0.57 + 4.5i along c."]}, "run_times": {"this_property": ["r²SCAN+rVV10 single point with independent-particle optics (7 atoms, 432 k-points, 57 empty bands, k·p interpolation between the k-points): 28 s on 16 vCPUs (Intel Xeon)."]}}